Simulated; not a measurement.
{"formula": "Li2UO4", "space_group": "Pnma", "property": "refractive index and optical absorption", "method": {"name": "r²SCAN with spin–orbit coupling, by independent particles, with the shift that would give HSE06's gap without the coupling, and without excitons, local fields or phonons", "program": "dft", "known_error": "In our tests it missed 15 measured gaps of compounds of Tl, Pb or Bi by 0.4 eV on average, mostly too low, and eight refractive indices were 4% too high."}, "notes": ["Each transition is smeared by 0.1 eV, which limits how well an onset is placed.", "The remaining notes are on the crystal's structure and ground state.", "Where empty 5f levels set the gap, that in r²SCAN can be far narrower than a hybrid functional's, and we haven't tested it against measurement.", "With spin–orbit coupling a gap in r²SCAN is usually too narrow, so it needn't be nearer the real one than the gap without."], "caution": "Some of these results are doubtful; see the notes after them.", "structure": {"cell": {"a": 10.513, "b": 6.061, "c": 5.11}, "sites": [["Li", "4a", 0, 0, 0], ["Li", "4c", 0.0746, 0.25, 0.4566], ["U", "4c", 0.262, 0.25, 0.0114], ["O", "4c", 0.1033, 0.25, 0.8212], ["O", "4c", 0.413, 0.25, 0.2201], ["O", "8d", 0.1636, 0.0142, 0.2653]], "relaxed_in": "r²SCAN", "starting_structure": "a measured one from the Crystallography Open Database"}, "values": {"refractive_index_at_long_wavelengths": 2.0, "electronic_permittivity": 4.02, "refractive_index_at_589_nm": 2.06, "birefringence_at_long_wavelengths": 0.016, "birefringence_at_589_nm": 0.004, "abbe_number": 24, "onset_of_direct_absorption_at_1_per_μm_eV": 3.64, "onset_above_band_gap_eV": 0.08, "onset_of_direct_absorption_at_10_per_μm_eV": 4.47, "direct_absorption_at_589_nm_per_μm": 0, "efficiency_of_an_ideal_solar_cell_0.5_μm_thick_by_direct_absorption_percent": 0.7}, "ground_state": {"method": "r²SCAN", "program": "dft", "energy_above_hull_meV_per_atom": 0, "magnetic_order": "none"}, "notes_on_the_results": {"notes": ["Every transition is moved up by 1.66 eV, which without the coupling would make the least direct gap 4.04 eV, as in HSE06. The coupling narrows r²SCAN's least direct gap by 0.43 eV, to 1.95 eV, which the shift makes 3.61 eV. It narrows r²SCAN's band gap by 0.41 eV, and the same change turns the 3.97 eV in HSE06 into 3.56 eV.", "The polarisations' onsets lie close together: their spread, from where one reaches 1 per μm to where all do, is 0.04 eV.", "Up to 11 eV, the mean ε₂, smoothed, has peaks of 3.2 at 6.3 eV, 3.8 at 8.5 eV and 3.6 at 9.6 eV.", "Without the coupling, by the same functional and shift, absorption would reach 1 per μm at 4.12 eV, which is 0.15 eV above its band gap of 3.97 eV; the spread between polarisations would be 0.12 eV; the index at 589 nm would be 2.07; the Abbe number would be 25.3; a film's efficiency would be 0.0%.", "With an empty 5f shell, the real absorption can begin far under HSE06's gap. UO₃'s begins about 1 eV under it (Wei et al., Chem. Sci. 16, 6744, 2025), and uranyl salts absorb from 2.5 eV (Skrodzki et al., Sci. Rep. 8, 11629, 2018), though our HSE06 gives UO₂F₂ a gap of 5.0 eV. r²SCAN misplaces the f levels of uranium, so the transitions from or to them are unreliable."]}, "run_times": {"this_property": ["r²SCAN single point (28 atoms, 36 k-points): 20 s on 4 vCPUs (AMD EPYC).", "HSE06 single point with band energies (28 atoms, 32 k-points, bands at 2 k-points): 3.1 min on 16 vCPUs (Intel Xeon).", "r²SCAN+SOC single point with band energies (28 atoms, 36 k-points, with a search for the band edges over many further k-points): 6.9 min on 16 vCPUs (AMD EPYC).", "r²SCAN+SOC single point with independent-particle optics (28 atoms, 64 k-points, 1,728-point k-mesh for the optics, 246 empty bands): 79 min on 32 vCPUs (AMD EPYC).", "r²SCAN single point with independent-particle optics (28 atoms, 64 k-points, 1,728-point k-mesh for the optics, 123 empty bands): 4.0 min on 16 vCPUs (AMD EPYC).", "r²SCAN single point with independent-particle optics (28 atoms, 48 k-points, 123 empty bands): 7.9 min on 4 vCPUs (AMD EPYC).", "Together these used 46 vCPU-hours."]}}